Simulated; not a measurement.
{"formula": "C11H10O3", "space_group": "P2_1", "property": "point defect", "of": {"defect": "N on O's site", "site": ["O", "2a", 0.2066, 0.9955, 0.9054]}, "method": {"name": "HSE06 supercell at one k-point, with the atoms held where r²SCAN+rVV10 left them after a search in PBEsol, and corrected for its size", "program": "VASP 6.6.1, with our DFT code for the band gap and the permittivities, and pydefect 0.10.1 for the correction"}, "notes": ["Only the nearest neighbours are listed, so longer bonds may be left out.", "The remaining notes are on the crystal's structure and ground state.", "In a crystal of molecules, the gap in r²SCAN+rVV10 was typically 35 to 45% narrower than by G₀W₀ in our tests."], "caution": "Some of these results are doubtful; see the notes after them.", "values": {"host_band_gap_eV": 2.65, "stable_charges": [0, -1], "transition_levels": [{"charges": "0/-1", "above_valence_band_eV": 1.6, "below_conduction_band_eV": 1.05}]}, "structure": {"cell": {"a": 7.107, "b": 6.103, "c": 10.294, "beta": 99.34}, "sites": [["C", "2a", 0.0067, 0.0001, 0.0682], ["C", "2a", 0.0017, 0.5, 0.7923], ["C", "2a", 0.058, 0.5159, 0.5076], ["C", "2a", 0.0956, 0.5032, 0.3801], ["C", "2a", 0.1714, 0.481, 0.75], ["C", "2a", 0.2097, 0.9963, 0.0342], ["C", "2a", 0.2024, 0.4715, 0.615], ["C", "2a", 0.2764, 0.4428, 0.3565], ["C", "2a", 0.3842, 0.4126, 0.5898], ["C", "2a", 0.3901, 0.9841, 0.8632], ["C", "2a", 0.4201, 0.3972, 0.4616], ["H", "2a", -0.0144, 0.5377, 0.297], ["H", "2a", 0.0834, 0.0607, 0.4752], ["H", "2a", 0.1325, 0.0081, 0.2744], ["H", "2a", 0.2981, 0.4667, 0.8247], ["H", "2a", 0.301, 0.4314, 0.2555], ["H", "2a", 0.3592, 0.9915, 0.7563], ["H", "2a", 0.4794, 0.1216, 0.9023], ["H", "2a", 0.4607, 0.8304, 0.8955], ["H", "2a", 0.4389, 0.8506, 0.5556], ["H", "2a", 0.4966, 0.3815, 0.6723], ["O", "2a", 0.1309, 0.4998, 0.0206], ["O", "2a", 0.2066, 0.9955, 0.9054], ["O", "2a", 0.3533, 0.9928, 0.116]], "relaxed_in": "r²SCAN+rVV10", "starting_structure": "a measured one from the Crystallography Open Database"}, "ground_state": {"method": "r²SCAN+rVV10", "program": "our DFT code", "energy_above_hull_meV_per_atom": 234, "magnetic_order": "none"}, "notes_on_the_results": {"notes": ["Charges from +1 to −1 were calculated, in a supercell of 96 atoms whose images lie 9.4 Å apart. There, at one mean-value k-point, away from Γ, VASP relaxed eleven defect structures with PBEsol, and then, with r²SCAN+rVV10, the best at each charge that the defect held. A relaxation stops, often at its first step in the second functional, once it is predicted to gain under 4 meV more in the first or 8 meV in the second, and that gain is counted. One that runs out of steps may have up to 50 meV left. The size correction (after Kumagai and Oba) uses a static permittivity of 3.2 to 5.3 by axis. Of three sites it is on the one that is lowest at a charge of −1, by 1.06 and 1.24 eV in PBEsol. Its other charges were started only there, and on another site its levels may differ.", "VASP then ran HSE06 on two of the defect's structures and on the perfect cell, with the atoms held. Those are the states that were stable in r²SCAN or might become so, and the hybrid hasn't tested any other charge. The valence-band top is the perfect cell's highest level, moved by r²SCAN's step from its k-point to the true top, and the gap of 2.6 eV is HSE06's by our DFT code.", "As the Fermi level rises through the gap, the defect's charge goes from 0 to −1. (0/−1) lies 1.60 eV above the valence-band top and 1.05 eV below the conduction-band bottom. No positive state was found to be stable in the gap.", "Counting from the valence-band top, the study from r²SCAN+rVV10's energies, in the same gap, has (0/−1) at 1.65 eV.", "At a charge of −1, it has 2 C at 1.31 to 1.44 Å, where O had 2 C at 1.32 to 1.44 Å. At a charge of 0, with one unpaired electron and 61% of the atoms' spin on one N, it has 2 C at 1.35 to 1.43 Å, where O had 2 C at 1.32 to 1.44 Å, and lies 0.3 Å off the site.", "HSE06 often makes so wide a gap too narrow, by a few tenths of an eV or, in the widest, by over 2 eV, so levels may lie further from one edge or both than is given, and one just inside the true gap may be missed.", "The remaining notes are on the crystal's structure and ground state.", "Its volume ends 9% smaller and its cell's b ends 7% shorter than in the measured structure from which it began. The calculation leaves out thermal and zero-point expansion."], "on_the_method": {"known_error": "Only two deep acceptors' levels were checked, which were 0.06 and 0.13 eV deeper than measured."}}, "run_times": {"this_property": ["Our DFT code, r²SCAN single point, 2 runs (48 atoms): 10 s (24 k-points) and 17 s (90 k-points) on 16 vCPUs (Intel Xeon).", "Our DFT code, r²SCAN single point with band energies, 3 runs (48 atoms): from 15 s (48 k-points, bands at 4 k-points) to 19 s (24 k-points, bands at 76 k-points) on 16 vCPUs, summing to 52 s.", "Our DFT code, HSE06 single point with band energies (48 atoms, 24 k-points, bands at 2 k-points): 8.4 min on 16 vCPUs (Intel Xeon).", "Our DFT code, r²SCAN DFPT Γ-point phonons, permittivity and Born charges with their ground state (48 atoms, 36 k-points, further k-points of its own for the field's response): 3.9 min on 16 vCPUs (Intel Xeon).", "pydefect, finite-size charge corrections, 11 runs: 2 to 3 s each on 4 vCPUs (AMD EPYC), summing to 26 s.", "Its runs, timed or not, include those on the perfect crystal, and the semilocal search for the defect's structures."]}}